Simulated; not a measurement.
{"formula": "HgReO4", "space_group": "P2_1/c", "property": "orbital make-up of the electronic states", "method": {"name": "r²SCAN+rVV10, with Löwdin's projections of the states", "program": "our DFT code", "known_error": "In our tests on 61 crystals, our DFT code and VASP agreed within 0.05 eV on a centre and 1 point on a share nine times in ten, but another choice of orbitals often changes a share by 10 to 60% of itself, and typically moves a centre by 0.1 eV, or by 0.3 for an early metal's d and 0.7 for a metal's p."}, "notes": ["Our DFT code projects the states on free atoms' orbitals, made orthogonal by Löwdin's method, and our own script averages over energy, so counts and shares are approximate.", "A shell's centre is the mean energy of the middle 80% of its filled states, over all its element's atoms, and its marks are the means around their 10% and 90% points. Its count includes its share of the bonds, so a formally empty shell has one too.", "What a shell has below the lowest energy that is counted, as in the 2s bands of N, O and F, is left out, so its count can be short.", "Energies are from the valence-band top, and states are counted down to −12 eV, or −17 for Hg 5d. A shell may have gaps between its marks, so its centre is a mean and needn't be a level. Weight in a distant band can pull a mark far out, and the centre too.", "The shares of the highest filled and the lowest empty state are means over any states that are degenerate with them. Those within 0.3 eV can differ, since a flatter band nearby can outweigh that state.", "These states are calculated without spin–orbit coupling, which would split Hg 5d and Re 5d.", "The remaining notes are on the crystal's structure and ground state.", "The gap in r²SCAN+rVV10 is typically 20 to 30% too narrow, by our tests."], "caution": "Some of these results are doubtful; see the notes after them.", "structure": {"cell": {"a": 5.577, "b": 4.962, "c": 14.987, "beta": 108.65}, "sites": [["Hg", "4e", 0.1059, 0.1732, 0.0623], ["Re", "4e", 0.3595, 0.1482, 0.3438], ["O", "4e", 0.1662, 0.0702, 0.2318], ["O", "4e", 0.2319, 0.0198, 0.4259], ["O", "4e", 0.3369, 0.5196, 0.1388], ["O", "4e", 0.3884, 0.0083, 0.8591]], "relaxed_in": "r²SCAN+rVV10", "starting_structure": "a calculated one from the Materials Project"}, "values": {"filled_shells": {"Hg 5d": {"electrons_per_atom": 9.9, "centre_eV": -4.61, "lower_mark_eV": -6.0, "upper_mark_eV": -3.0}, "Re 5d": {"electrons_per_atom": 3.9, "centre_eV": -4.96, "lower_mark_eV": -5.9, "upper_mark_eV": -3.6}, "O 2p": {"electrons_per_atom": 4.7, "centre_eV": -2.86, "lower_mark_eV": -5.6, "upper_mark_eV": -1.2}}, "shares_within_0.3_eV_of_the_valence_band_top_percent": {"O 2p": 36, "Hg 5d": 3, "Re 5d": 3, "the rest": 58}, "shares_within_0.3_eV_of_the_conduction_band_bottom_percent": {"Re 5d": 33, "O 2p": 25, "Hg 5d": 1, "the rest": 41}, "shares_of_the_highest_filled_state_percent": {"O 2p": 38, "Re 5d": 3, "Hg 5d": 3, "the rest": 56}, "shares_of_the_lowest_empty_state_percent": {"Re 5d": 33, "O 2p": 24, "Hg 5d": 1, "the rest": 41}}, "ground_state": {"method": "r²SCAN+rVV10", "program": "our DFT code", "energy_above_hull_meV_per_atom": 0, "magnetic_order": "none"}, "notes_on_the_results": {"notes": ["The rest of the states lies in shells that aren't named, such as most elements' outer s, or in no orbital, as between the atoms. At the valence-band top and conduction-band bottom it is so large that the named shells are a poor description. Most metals' empty p shells aren't projected on, so their neighbours' counts and shares take in part of that weight."]}, "run_times": {"this_property": ["Our DFT code, r²SCAN+rVV10 single point with density of states (24 atoms, 75 k-points, 440-point k-mesh for the density of states): 51 s on 16 vCPUs (AMD EPYC)."]}}